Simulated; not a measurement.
{"formula": "Y5Ga2Sb2", "space_group": "Cmce", "property": "Mössbauer parameters", "of": {"nucleus": "121Sb"}, "method": {"name": "r²SCAN+rVV10", "program": "dft", "known_error": "In our tests its isomer shifts missed 16 measured ones by 0.5 mm/s on average, and its quadrupole couplings missed 83 measured ones of various elements, three of them Sb's, by 10% in the median."}, "notes": ["The parameters are for atoms at rest. Velocities are for the γ ray of 37.13 keV. The coupling is eQVzz, for the ground level's tabulated quadrupole moment Q of −543 mb (Stone, IAEA, INDC(NDS)-0833, 2021).", "The hyperfine field rests on the calculated magnetic order, leaves out its orbital and dipolar parts, and isn't given as a value. At Sb in Pd₂MnSb it was 15% too large (Phys. Rev. C 13, OSTI 7362589).", "The isomer shift is against InSb, from the density at the nucleus by a straight line that is fitted to the measured shifts of 16 sites. In our tests that line put InSb itself at +0.47 mm/s, and not at zero. How well it ranks similar crystals hasn't been tested.", "Spin–orbit coupling is left out, which can move the gradients at and beside Sb. In our tests it moved some heavy elements' by next to nothing, and Bi's in Bi₂Se₃ by over half.", "The gradients are those of the magnetic state, whose order, uneven filling of the orbitals or slight distortion can give a site a gradient or an asymmetry that the structure's symmetry forbids."], "caution": "The crystal's structure or ground state is in some doubt; see the notes after the results.", "structure": {"cell": {"a": 15.262, "b": 7.907, "c": 7.912}, "sites": [["Y", "4a", 0, 0, 0], ["Y", "16g", 0.1298, 0.1695, 0.332], ["Ga", "8f", 0, 0.1242, 0.6233], ["Sb", "8d", 0.2054, 0, 0]], "relaxed_in": "r²SCAN+rVV10", "starting_structure": "a calculated one from the Alexandria database"}, "values": {"sites": {"Sb": {"isomer_shift_mm_per_s": 1.52, "quadrupole_coupling_mm_per_s": -0.83, "Vzz_1e21_V_per_m2": 1.9, "asymmetry": 0.72, "Vzz_axis": "at 90° to its shortest bond (to Y)", "contact_hyperfine_field_T": null}}}, "ground_state": {"method": "r²SCAN+rVV10", "program": "dft", "energy_above_hull_meV_per_atom": 0, "magnetic_order": "ferromagnetic"}, "notes_on_the_results": {"notes": ["At Sb the calculation gives a contact hyperfine field of −2.4 T, counted as positive along the crystal's net spin moment.", "By Löwdin's projections, Sb's valence shell holds 1.51 s and 3.97 p electrons, of which the p orbital along the axis of Vzz holds 1.32 electrons, and the two across it 1.33 each on average. These counts move charge from anions to cations, so they compare only between sites with like neighbours, and to about 0.03 electron. In our tests an imbalance of under 0.2 electron followed the gradient poorly. In a few test crystals an s electron was worth about −19 mm/s of shift, and a p electron +1.", "The remaining notes are on the crystal's structure and ground state.", "DFT often gives a metal weak moments that the real one lacks, so this one's may not be real."]}, "run_times": {"this_property": ["r²SCAN+rVV10 single point with electric field gradients, 2 runs (18 atoms, spin-polarised): 83 s (200 k-points) and 2.3 min (448 k-points) on 16 vCPUs (AMD EPYC).", "r²SCAN+rVV10 single point (18 atoms, 200 k-points, spin-polarised): 1.9 min on 16 vCPUs (AMD EPYC).", "Together these used 90 vCPU-minutes."]}}